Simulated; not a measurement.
{"formula": "HgIn2Se4", "space_group": "I-4", "property": "the gap and the moments in a hybrid functional", "method": {"name": "a hybrid functional, starting from the crystal as relaxed in r²SCAN+rVV10", "program": "dft", "settings": {"hybrid": "r2SCANh"}, "run_in": "r²SCANh", "as_run": ["The DFT code calculated the crystal as relaxed in r²SCAN+rVV10, with no atom moved, in r²SCANh, which has 10% exact exchange at every range, with the rest of exchange and correlation from r²SCAN."], "in_general": "Bands and any moments are made self-consistent in the hybrid from the ground state's magnetic order, with atoms held and without spin–orbit coupling. The less a crystal screens, the more exact exchange it needs. In our tests against 125 nonmagnetic solids' measured gaps, HSE06 was mostly nearer where PBE0 gave under 5 eV, which averaged 0.5 too wide. PBE0 was nearer above. Beyond 6.5 eV both fell short. The DFT code gives the levels and the moments, and our own scripts find the band edges among them."}, "notes": ["The DFT code calculated the crystal as relaxed in r²SCAN+rVV10, with no atom moved, in r²SCANh, which has 10% exact exchange at every range, with the rest of exchange and correlation from r²SCAN."], "structure": {"cell": {"a": 5.877, "c": 11.575}, "sites": [["Hg", "2a", 0, 0, 0], ["In", "2b", 0, 0, 0.5], ["In", "2c", 0, 0.5, 0.25], ["Se", "8g", 0.2217, 0.2674, 0.639]], "relaxed_in": "r²SCAN+rVV10", "starting_structure": "a measured one from the Crystallography Open Database"}, "values": {"band_gap_by_r²SCANh_in_eV": 1.52}, "notes_on_the_results": {"notes": ["Band gap (r²SCANh): 1.52 eV, direct, at Γ. r²SCAN+rVV10's own gap is 1.00 eV, and direct."]}, "run_times": {"this_calculation": ["r²SCANh single point (7 atoms, 75 k-points): 13 s on 16 vCPUs (AMD EPYC).", "r²SCANh single point with band energies (7 atoms, 75 k-points, bands at 1 k-point): 24 s on 16 vCPUs (AMD EPYC).", "Together these used 9.9 vCPU-minutes."]}}